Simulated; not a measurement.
{"formula": "ZrIr3Si2", "space_group": "C2/m", "property": "electric field gradients and quadrupole couplings", "method": {"name": "r²SCAN", "program": "dft", "known_error": "These runs use's own PAW data, which differ from the ground state's."}, "notes": ["The gradients are for atoms at rest. Vzz is the tensor's principal value of largest size. A coupling is the size of eQVzz/h, for the isotope's tabulated quadrupole moment Q (Stone, IAEA, INDC(NDS)-0833, 2021). A site's number counts its element's sites in the structure's order.", "Spin–orbit coupling is left out, which can move the gradients at and beside Ir. In our tests it moved some heavy elements' by next to nothing, and Bi's in Bi₂Se₃ by over half."], "caution": "Some of these results are doubtful; see the notes after them.", "structure": {"cell": {"a": 15.7, "b": 3.883, "c": 9.596, "beta": 108.63}, "sites": [["Zr", "2a", 0, 0, 0], ["Zr", "4i", 0.1555, 0, 0.6853], ["Ir", "2d", 0, 0.5, 0.5], ["Ir", "4i", 0.0376, 0, 0.3217], ["Ir", "4i", 0.2208, 0, 0.3889], ["Ir", "4i", 0.3222, 0, 0.044], ["Ir", "4i", 0.3811, 0, 0.8059], ["Si", "4i", 0.1973, 0, 0.1295], ["Si", "4i", 0.3634, 0, 0.5514], ["Si", "4i", 0.4592, 0, 0.2209]], "relaxed_in": "r²SCAN", "starting_structure": "a calculated one from the Alexandria database"}, "values": {"sites": {"Zr1": {"Vzz_1e21_V_per_m2": -14.5, "asymmetry": 0.71, "isotope": "91Zr", "quadrupole_coupling_size_MHz": 61.9, "highest_NQR_line_MHz": 17.2}, "Zr2": {"Vzz_1e21_V_per_m2": 5.07, "asymmetry": 0.84, "isotope": "91Zr", "quadrupole_coupling_size_MHz": 21.6, "highest_NQR_line_MHz": 5.85}, "Ir1": {"Vzz_1e21_V_per_m2": -11.6, "asymmetry": 0.66, "Vzz_axis": "towards a neighbouring Si", "isotope": "191Ir", "quadrupole_coupling_size_MHz": 229, "highest_NQR_line_MHz": 122}, "Ir2": {"Vzz_1e21_V_per_m2": 6.89, "asymmetry": 0.11, "Vzz_axis": "at 60° to its shortest bond (to Si)", "isotope": "191Ir", "quadrupole_coupling_size_MHz": 136, "highest_NQR_line_MHz": 68.1}, "Ir3": {"Vzz_1e21_V_per_m2": -7.32, "asymmetry": 0.2, "Vzz_axis": "towards a neighbouring Si", "isotope": "191Ir", "quadrupole_coupling_size_MHz": 144, "highest_NQR_line_MHz": 72.7}, "Ir4": {"Vzz_1e21_V_per_m2": -23.4, "asymmetry": 0.36, "Vzz_axis": "at 85° to its shortest bond (to Si)", "isotope": "191Ir", "quadrupole_coupling_size_MHz": 461, "highest_NQR_line_MHz": 235}, "Ir5": {"Vzz_1e21_V_per_m2": 16.2, "asymmetry": 0.99, "isotope": "191Ir", "quadrupole_coupling_size_MHz": 319, "highest_NQR_line_MHz": 184}, "Si1": {"Vzz_1e21_V_per_m2": -2.52, "asymmetry": 0.76}, "Si2": {"Vzz_1e21_V_per_m2": 2.45, "asymmetry": 0.43}, "Si3": {"Vzz_1e21_V_per_m2": 4.16, "asymmetry": 0.3}}}, "ground_state": {"method": "r²SCAN", "program": "dft", "energy_above_hull_meV_per_atom": 70, "magnetic_order": "none"}, "notes_on_the_results": {"notes": ["By Löwdin's projections in the DFT code, Ir1's d orbitals hold 8.06 electrons, and dxy + dx²−y² − (dxz + dyz)/2 − dz² is +0.08, with z along the axis of Vzz; Ir4's d orbitals hold 8.13 electrons, and dxy + dx²−y² − (dxz + dyz)/2 − dz² is +0.06, with z along the axis of Vzz; Ir5's d orbitals hold 8.04 electrons, and dxy + dx²−y² − (dxz + dyz)/2 − dz² is +0.01, with z along the axis of Vzz. These counts move charge from anions to cations, so they compare only between sites with like neighbours, and to about 0.03 electron. A positive imbalance makes Vzz more positive, but uneven p orbitals, which aren't counted, often outweigh it.", "The gradient at Ir1, Ir2, Ir3, Ir4 and Ir5 is less sure than the known error says.", "At Zr1, Zr2, Si1, Si2 and Si3, a coarser mesh of k-points may change the gradient by up to a quarter, or by 0.04 × 10²¹ V/m² where it is small.", "Where the asymmetry is near 1, Vzz's sign and axis say little."]}, "run_times": {"this_property": ["r²SCAN single point with electric field gradients (18 atoms, 768 k-points): 2.0 min on 16 vCPUs (Intel Xeon).", "r²SCAN single point with electric field gradients on a coarser k-mesh as a check (18 atoms, 400 k-points): 2.0 min on 4 vCPUs (Intel Xeon).", "r²SCAN single point (18 atoms, 400 k-points): 32 s on 16 vCPUs (AMD EPYC).", "Together these used 49 vCPU-minutes."]}}